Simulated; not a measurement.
{"material": "amorphous SiO₂/largely crystalline HfO₂ with an oxide layer of 75% Ge and 25% Po", "family": "dipole layers between amorphous silica and largely crystalline hafnia", "design": {"dopant": "Po", "codopant": "Ge", "share": 75}, "added_cations_1e14_per_cm2": {"Ge": 5.44, "Po": 1.81}, "method": "Learned potentials made this structure. NEP89 quenched the two films, and PET-MAD relaxed them, and then, with every mass set to 25 u, melted the middle of the stack at 5000 K, held it at 3200 K for 4.5 ps, cooled it to 1400 K in 9 ps and then to 100 K, and relaxed it. r²SCAN at 500 eV (PAW, Γ point, dipole correction) then relaxed it for up to 12 steps, towards 0.12 eV/Å. Atoms tagged 0 stayed where the potentials put them, and those tagged 2 moved as one body. The undoped stacks' and crystalline oxides' values were calculated beforehand in the DFT code, with the same PAW files. A threshold shift is the vacuum step of a blank, which is the same stack with a layer of HfO₂, less this stack's.", "check_against_measurements": "This method missed its check: for six elements, differences between mean shifts were 0.32 V off, where 0.25 was allowed and predicting no change gives 0.44. That supports a large change's direction, and not its size. The other quantities are unchecked. No measured shift was compared for Ge. No measured shift was compared for Po.", "limits": "There is no silicon channel, gate metal or fixed charge, and the layer was put at the interface by hand. The potentials have no explicit long-range electrostatics. PET-MAD's energies favour large dipoles more than r²SCAN's do, so it probably exaggerates differences between layers. The slab's free faces can set its gap. The melt's height is fixed by an assumed volume for each oxide, which the added thickness mostly repeats.", "note": "This is one small glass. Its step scatters from glass to glass by 0.6 to 1.2 V, depending on the layer, so only the mean of many is a prediction. A state's shares are as the DFT code divides it among the atoms, and another division would give other shares.", "zero_of_the_shifts": "The blank only adds HfO₂ to HfO₂, which should shift nothing, yet its vacuum step lies 0.26 ± 0.05 V from that of the stack with no layer, for an unknown cause. So the zero of these shifts is unsure by about that much, and those from the blank were mostly more negative than the measured ones.", "threshold_shift_of_all_cells_V": {"mean": -0.609, "standard_error": 0.074, "cells": 126, "mean_from_the_stack_with_no_layer": -0.348}, "r2SCAN": {"vacuum_step_hafnia_less_silica_eV": -1.006, "slab_gap_eV": 2.926, "highest_filled_state_shares": {"O": 0.95, "Si": 0.0, "Hf": 0.05, "Po": 0.0, "Ge": 0.0}, "lowest_empty_state_shares": {"O": 0.49, "Si": 0.01, "Hf": 0.07, "Po": 0.42, "Ge": 0.02}, "threshold_shift_V": -0.284, "largest_force_left_eV_per_angstrom": 0.836, "dopants": {"Ge": {"effective_coordination_number": 4.15, "oxygen_bond_angstrom": 1.768, "share_of_its_oxygens_on_Si": 0.2, "share_of_its_oxygens_on_Hf": 0.76}, "Po": {"effective_coordination_number": 3.75, "oxygen_bond_angstrom": 2.127, "share_of_its_oxygens_on_Si": 0.62, "share_of_its_oxygens_on_Hf": 0.25}}, "Si_O_Si_bridges": 43, "oxygens_on_one_Si": 10, "O_O_bonds": 0}, "structure_from_the_learned_potentials": {"cell_angstrom": [10.5, 10.5, 29.0], "elements": "O Si O Si O O O Si Si Si Si O O O O O O O Si O O O O O O O O Si Si O O O Si Si Si Si O O O O O Si O Si Si O O Si O O O Si Si Si O O Si O O O O O O O O O O Si Si O O Si O O O Hf Hf O O O O Hf Hf O O Hf O O O Hf Hf O Hf O O O O O O Hf Hf Hf O Hf Hf O O O O O O O O O Hf Hf Hf O O O O Hf Hf O O O Hf O O Hf O Hf Hf O Hf O O O O Hf O O O O O Po O O Ge O O O O O O O O O Ge Ge O Ge O Ge Ge Po O O", "tags": "000111001000100001110011001000101100001100001110000111111100111110111110122111221122221221111121112222111211111111122221222222111121212122122222111111111111111111111111", "positions_angstrom": [[5.39, 8.342, 5.645], [2.246, 3.444, 5.728], [2.34, 6.485, 7.712], [1.573, 8.548, 11.435], [9.102, 5.231, 10.497], [5.706, 6.929, 12.642], [1.194, 2.421, 5.011], [0.856, 8.887, 6.227], [7.789, 4.499, 9.907], [4.861, 2.137, 6.343], [2.404, 6.354, 6.083], [0.125, 1.775, 7.336], [9.293, 9.777, 10.363], [1.341, 10.381, 5.789], [5.27, 7.155, 7.96], [6.27, 3.005, 6.355], [5.158, 4.375, 8.203], [3.149, 3.676, 9.815], [1.368, 1.1, 10.989], [4.631, 1.626, 13.611], [3.773, 2.955, 5.436], [7.704, 4.504, 8.239], [9.327, 10.005, 13.033], [3.996, 5.534, 11.354], [3.962, 6.274, 5.715], [1.108, 8.76, 7.824], [2.265, 7.824, 10.134], [6.443, 4.4, 7.208], [5.823, 9.786, 6.258], [7.312, 9.922, 5.669], [7.069, 0.431, 9.734], [1.628, 7.661, 5.488], [3.142, 2.024, 13.056], [6.784, 1.818, 10.49], [0.986, 2.712, 8.316], [5.941, 8.342, 8.816], [6.418, 5.698, 6.216], [5.719, 9.681, 7.887], [2.846, 1.256, 11.67], [0.072, 7.993, 11.828], [4.353, 1.982, 7.894], [0.433, 1.247, 5.832], [5.031, 0.62, 5.785], [8.786, 10.09, 6.222], [9.276, 8.977, 11.777], [5.351, 8.464, 10.319], [1.283, 10.009, 10.871], [1.553, 7.498, 8.726], [9.752, 8.802, 5.959], [9.444, 0.815, 5.37], [1.853, 4.984, 5.393], [2.821, 4.444, 11.231], [0.116, 5.203, 9.93], [5.505, 5.458, 11.97], [0.157, 1.746, 11.84], [2.892, 1.162, 16.634], [6.01, 0.798, 13.305], [5.373, 2.494, 10.154], [0.121, 3.906, 8.963], [8.699, 10.322, 7.837], [7.552, 8.34, 9.004], [6.531, 5.169, 10.704], [2.913, 3.58, 12.608], [0.255, 6.603, 9.133], [1.446, 1.709, 9.492], [2.088, 3.343, 7.327], [1.322, 5.054, 11.03], [8.166, 9.843, 9.24], [4.449, 3.154, 9.015], [7.935, 2.913, 10.241], [5.64, 9.775, 12.852], [5.295, 6.881, 6.358], [3.538, 7.903, 20.119], [7.842, 0.544, 23.985], [7.513, 9.294, 22.172], [1.445, 5.546, 16.146], [5.266, 9.216, 19.766], [1.115, 7.329, 20.297], [10.282, 0.549, 23.934], [4.985, 9.3, 21.976], [1.027, 2.555, 18.15], [7.838, 0.723, 17.494], [1.151, 4.044, 22.461], [2.59, 4.043, 23.987], [5.032, 7.549, 23.934], [8.987, 5.794, 23.561], [7.88, 8.188, 11.858], [7.841, 4.044, 23.989], [2.264, 2.294, 22.173], [10.295, 8.474, 16.933], [6.128, 4.706, 15.152], [7.007, 2.286, 18.675], [2.741, 6.034, 19.868], [5.962, 0.589, 20.367], [2.591, 0.543, 23.987], [6.287, 4.063, 16.982], [9.429, 7.7, 18.562], [1.195, 0.515, 20.358], [7.514, 2.296, 22.173], [3.736, 5.794, 23.562], [3.737, 9.293, 23.56], [6.401, 4.046, 22.462], [1.338, 4.418, 20.329], [2.899, 2.833, 17.681], [10.402, 2.082, 19.731], [2.263, 9.294, 22.172], [5.884, 0.41, 16.961], [4.125, 5.667, 18.481], [1.395, 5.864, 18.189], [4.119, 2.59, 19.175], [9.202, 0.838, 18.969], [2.984, 4.209, 16.321], [5.663, 4.421, 13.188], [6.366, 7.619, 20.36], [7.43, 4.378, 18.681], [1.15, 0.544, 22.461], [8.987, 2.295, 23.562], [10.282, 4.05, 23.931], [10.236, 2.301, 21.977], [7.166, 9.26, 18.663], [7.842, 7.544, 23.986], [1.151, 7.544, 22.459], [8.987, 9.294, 23.561], [2.591, 7.543, 23.985], [10.235, 9.303, 21.975], [10.235, 5.803, 21.975], [1.992, 9.27, 19.698], [8.263, 6.003, 19.834], [0.306, 3.976, 15.462], [10.209, 5.597, 19.536], [2.264, 5.793, 22.172], [4.168, 10.097, 16.903], [6.401, 7.544, 22.461], [3.641, 10.231, 18.98], [6.4, 0.544, 22.46], [6.238, 3.932, 20.346], [7.514, 5.793, 22.175], [10.282, 7.549, 23.931], [1.454, 9.058, 17.838], [3.736, 2.293, 23.562], [4.986, 2.3, 21.978], [5.031, 4.048, 23.933], [5.032, 0.546, 23.933], [4.985, 5.803, 21.977], [4.783, 8.306, 17.776], [9.168, 1.478, 13.432], [3.822, 9.331, 15.125], [9.257, 3.749, 19.746], [5.66, 2.285, 19.892], [2.032, 1.597, 14.14], [8.07, 4.644, 14.894], [9.236, 10.088, 16.44], [7.192, 0.936, 14.395], [10.419, 6.865, 15.902], [2.462, 6.864, 15.064], [6.775, 1.498, 12.048], [8.77, 2.286, 16.396], [2.524, 8.48, 12.728], [6.144, 8.418, 11.904], [7.696, 7.578, 19.083], [5.283, 6.38, 15.713], [2.468, 8.485, 14.485], [9.158, 4.907, 17.57], [5.136, 6.629, 17.422], [9.172, 3.979, 16.079], [0.755, 0.996, 15.64], [1.041, 9.445, 15.12], [6.813, 6.428, 17.958]]}, "structure_after_r2SCAN": {"cell_angstrom": [10.5, 10.5, 29.0], "elements": "O Si O Si O O O Si Si Si Si O O O O O O O Si O O O O O O O O Si Si O O O Si Si Si Si O O O O O Si O Si Si O O Si O O O Si Si Si O O Si O O O O O O O O O O Si Si O O Si O O O Hf Hf O O O O Hf Hf O O Hf O O O Hf Hf O Hf O O O O O O Hf Hf Hf O Hf Hf O O O O O O O O O Hf Hf Hf O O O O Hf Hf O O O Hf O O Hf O Hf Hf O Hf O O O O Hf O O O O O Po O O Ge O O O O O O O O O Ge Ge O Ge O Ge Ge Po O O", "tags": "000111001000100001110011001000101100001100001110000111111100111110111110122111221122221221111121112222111211111111122221222222111121212122122222111111111111111111111111", "positions_angstrom": [[5.39, 8.342, 5.645], [2.246, 3.444, 5.728], [2.34, 6.485, 7.712], [1.727, 8.556, 11.433], [9.146, 5.209, 10.523], [5.803, 6.936, 12.612], [1.194, 2.421, 5.011], [0.856, 8.887, 6.227], [7.84, 4.501, 9.886], [4.861, 2.137, 6.343], [2.404, 6.354, 6.083], [0.125, 1.775, 7.336], [9.399, 9.707, 10.343], [1.341, 10.381, 5.789], [5.27, 7.155, 7.96], [6.27, 3.005, 6.355], [5.158, 4.375, 8.203], [3.214, 3.658, 9.856], [1.482, 1.119, 10.967], [4.758, 1.645, 13.534], [3.773, 2.955, 5.436], [7.704, 4.504, 8.239], [9.467, 10.046, 13.033], [4.064, 5.536, 11.394], [3.962, 6.274, 5.715], [1.108, 8.76, 7.824], [2.327, 7.83, 10.097], [6.443, 4.4, 7.208], [5.823, 9.786, 6.258], [7.312, 9.922, 5.669], [7.153, 0.372, 9.794], [1.628, 7.661, 5.488], [3.259, 2.038, 13.031], [6.874, 1.811, 10.426], [0.986, 2.712, 8.316], [5.941, 8.342, 8.816], [6.418, 5.698, 6.216], [5.719, 9.681, 7.887], [2.958, 1.275, 11.651], [0.24, 8.008, 11.885], [4.353, 1.982, 7.894], [0.433, 1.247, 5.832], [5.031, 0.62, 5.785], [8.786, 10.09, 6.222], [9.426, 8.972, 11.8], [5.401, 8.444, 10.333], [1.389, 10.025, 10.922], [1.553, 7.498, 8.726], [9.752, 8.802, 5.959], [9.444, 0.815, 5.37], [1.853, 4.984, 5.393], [2.886, 4.454, 11.247], [0.158, 5.192, 9.947], [5.593, 5.46, 11.952], [0.311, 1.806, 11.838], [3.769, 0.974, 16.439], [6.124, 0.826, 13.239], [5.454, 2.461, 10.113], [0.121, 3.906, 8.963], [8.699, 10.322, 7.837], [7.564, 8.316, 9.0], [6.578, 5.175, 10.66], [2.997, 3.584, 12.621], [0.269, 6.605, 9.168], [1.511, 1.704, 9.462], [2.088, 3.343, 7.327], [1.377, 5.038, 11.032], [8.236, 9.787, 9.245], [4.483, 3.141, 9.014], [8.023, 2.902, 10.179], [5.84, 9.838, 12.69], [5.295, 6.881, 6.358], [4.48, 7.645, 19.909], [8.857, 0.313, 23.755], [8.529, 9.063, 21.941], [2.21, 5.324, 15.903], [6.163, 8.952, 19.608], [2.084, 7.099, 20.084], [11.298, 0.318, 23.704], [6.0, 9.069, 21.745], [2.084, 2.48, 17.792], [8.601, 0.195, 17.554], [2.167, 3.813, 22.23], [3.606, 3.812, 23.757], [6.047, 7.318, 23.703], [10.003, 5.563, 23.33], [8.031, 8.162, 11.891], [8.857, 3.813, 23.759], [3.28, 2.063, 21.942], [11.102, 8.284, 16.762], [6.559, 4.32, 14.98], [7.955, 2.013, 18.379], [3.707, 5.781, 19.673], [6.976, 0.339, 20.093], [3.607, 0.312, 23.756], [6.822, 3.822, 16.847], [10.362, 7.514, 18.496], [2.168, 0.324, 20.116], [8.529, 2.064, 21.943], [4.752, 5.562, 23.331], [4.752, 9.061, 23.33], [7.417, 3.814, 22.231], [2.338, 4.136, 20.121], [3.987, 2.774, 17.387], [11.506, 1.981, 19.464], [3.279, 9.063, 21.942], [6.676, 0.071, 16.884], [5.026, 5.366, 18.254], [2.253, 5.576, 17.999], [5.077, 2.298, 18.935], [10.355, 0.81, 18.475], [3.905, 4.044, 15.91], [5.868, 4.368, 13.093], [7.317, 7.332, 20.126], [8.336, 4.086, 18.333], [2.166, 0.313, 22.231], [10.003, 2.064, 23.332], [11.298, 3.818, 23.7], [11.252, 2.07, 21.746], [8.107, 8.982, 18.544], [8.858, 7.313, 23.756], [2.167, 7.313, 22.228], [10.002, 9.063, 23.331], [3.607, 7.312, 23.754], [11.251, 9.072, 21.744], [11.25, 5.572, 21.745], [2.882, 9.051, 19.538], [9.19, 5.655, 19.494], [1.063, 4.056, 14.846], [11.186, 5.435, 19.517], [3.279, 5.562, 21.942], [4.968, 9.787, 16.774], [7.416, 7.313, 22.23], [4.544, 9.956, 18.818], [7.416, 0.312, 22.23], [7.246, 3.661, 20.1], [8.53, 5.562, 21.944], [11.298, 7.318, 23.701], [2.265, 9.029, 17.664], [4.752, 2.062, 23.332], [6.002, 2.069, 21.748], [6.047, 3.817, 23.703], [6.048, 0.315, 23.702], [6.0, 5.572, 21.746], [5.697, 8.017, 17.579], [9.152, 1.534, 13.221], [4.468, 9.118, 14.975], [10.312, 3.584, 19.425], [6.615, 2.047, 19.684], [2.205, 1.53, 14.162], [8.499, 4.048, 14.421], [9.816, 9.703, 16.337], [7.261, 1.065, 14.349], [11.133, 6.615, 15.863], [3.133, 6.671, 14.81], [6.93, 1.587, 12.022], [9.915, 1.798, 15.198], [2.809, 8.453, 12.614], [6.301, 8.397, 11.854], [8.616, 7.244, 18.873], [6.062, 6.122, 15.473], [3.071, 8.326, 14.338], [9.814, 4.152, 16.967], [6.049, 6.341, 17.196], [9.965, 3.669, 15.342], [1.685, 0.764, 15.908], [1.713, 9.263, 15.097], [7.767, 6.205, 17.634]]}, "run_times": ["melt and quench of 2 cells with the learned potential PET-MAD, 64 runs (168 atoms): 3,401 to 5,595 s each on 4 vCPUs (AMD EPYC, Intel Xeon).", "r²SCAN relaxation, 128 runs (168 atoms): 415 to 2,333 s each on 16 vCPUs (AMD EPYC, Intel Xeon).", "HSE06 single point, 4 runs (168 atoms): 967 to 1,011 s each on 16 vCPUs (AMD EPYC)."]}